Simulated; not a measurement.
{"formula": "Bi2SnTe4", "space_group": "R-3m", "property": "effective masses", "method": {"name": "r²SCAN+rVV10 without spin–orbit coupling or phonons, as the bare bands' conductivity masses, averaged over each edge's carriers at 300 K", "program": "The DFT code and BoltzTraP2 26.3.1", "known_error": "In our tests on two lead chalcogenides, of whose gaps spin–orbit coupling takes much, masses without it were about four times the measured ones or more."}, "notes": ["A carrier's mass is the harmonic mean over directions.", "The distance to the next band is the least at one k-point, among the states within 0.1 eV of the edge.", "Coordinates of k are in the reciprocal axes of the conventional cell.", "The remaining notes are on the crystal's structure and ground state.", "Without spin–orbit coupling, the gap in r²SCAN+rVV10 of a compound of Pb, Bi or Po can be far wider than the real one, as it is in PbTe and Bi₂Te₃.", "With spin–orbit coupling a gap in r²SCAN+rVV10 is usually too narrow, so it needn't be nearer the real one than the gap without."], "caution": "Some of these results are doubtful; see the notes after them.", "structure": {"cell": {"a": 4.416, "c": 42.382}, "sites": [["Bi", "6c", 0, 0, 0.4253], ["Sn", "3a", 0, 0, 0], ["Te", "6c", 0, 0, 0.132], ["Te", "6c", 0, 0, 0.2897]], "relaxed_in": "r²SCAN+rVV10", "starting_structure": "a calculated one from the Materials Project"}, "values": {"electron_mass_mₑ": 0.2, "electron_masses_by_direction_mₑ": {"in the ab plane": 0.15, "along c": 0.65}, "electron_density_of_states_mass_mₑ": 0.33, "effective_density_of_conduction_states_at_300_K_per_cm3": 4.7e+18, "conduction_bottom_at": "zone-boundary point k = (0, 0, 1.5)", "distance_to_the_next_conduction_band_eV": 0.17, "hole_mass_mₑ": 0.23, "hole_masses_by_direction_mₑ": {"in the ab plane": 0.23, "along c": 0.22}, "hole_density_of_states_mass_mₑ": 0.79, "effective_density_of_valence_states_at_300_K_per_cm3": 1.7e+19, "valence_top_at": "near k = (0.16, 0, 0.73)", "distance_to_the_next_valence_band_eV": 0.44}, "ground_state": {"method": "r²SCAN+rVV10", "program": "dft", "energy_above_hull_meV_per_atom": 0, "magnetic_order": "none"}, "notes_on_the_results": {"notes": ["Spin–orbit coupling, which is left out, takes much of HSE06's gap, so the real masses may be far from these, and even several times lighter.", "With spin–orbit coupling HSE06 leaves little or no gap, so the real crystal may be a semimetal without these band edges.", "The remaining notes are on the crystal's structure and ground state.", "Learned potentials relaxed some other structures of this formula and put them higher, and DFT didn't calculate them, so one may still be lower."]}, "run_times": {"this_property": ["r²SCAN+rVV10 single point with band energies, 2 runs (7 atoms, 98 k-points): 8 s (bands at 1 k-point) and 11 s (bands at 30 k-points) on 4 vCPUs (AMD EPYC).", "r²SCAN+rVV10 single point with band energies, 5 runs (7 atoms, 98 k-points): from 11 s (bands at 206 k-points) to 13 s (bands at 261 k-points) on 16 vCPUs (AMD EPYC), summing to 58 s.", "BoltzTraP2, band interpolation and Boltzmann transport (7 atoms, 5 bands, 713 irreducible k-points): 15 s on 4 vCPUs (AMD EPYC).", "Together these used 18 vCPU-minutes."]}}